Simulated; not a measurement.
{"formula": "MgPdPtZn", "space_group": "I-4m2", "property": "electric field gradients and quadrupole couplings", "method": {"name": "r²SCAN", "program": "our DFT code", "known_error": "These runs use's own PAW data, which differ from the ground state's."}, "notes": ["The gradients are for atoms at rest. Vzz is the tensor's principal value of largest size. A coupling is the size of eQVzz/h, for the isotope's tabulated quadrupole moment Q (Stone, IAEA, INDC(NDS)-0833, 2021).", "Spin–orbit coupling is left out, which can move the gradients at and beside Pt. In our tests it moved some heavy elements' by next to nothing, and Bi's in Bi₂Se₃ by over half.", "We haven't compared a gradient at Pt with measurement, so the known error doesn't cover it."], "caution": "Some of these results are doubtful; see the notes after them.", "structure": {"cell": {"a": 4.143, "c": 6.843}, "sites": [["Mg", "2a", 0, 0, 0], ["Pd", "2c", 0, 0.5, 0.25], ["Pt", "2d", 0, 0.5, 0.75], ["Zn", "2b", 0, 0, 0.5]], "relaxed_in": "r²SCAN", "starting_structure": "a calculated one from the Open Quantum Materials Database"}, "values": {"sites": {"Mg": {"Vzz_1e21_V_per_m2": -0.6, "asymmetry": 0.0, "isotope": "25Mg", "quadrupole_coupling_size_MHz": 2.9, "highest_NQR_line_MHz": 0.87}, "Pd": {"Vzz_1e21_V_per_m2": 5.91, "asymmetry": 0.0, "isotope": "105Pd", "quadrupole_coupling_size_MHz": 94.3, "highest_NQR_line_MHz": 28.3}, "Pt": {"Vzz_1e21_V_per_m2": 15.8, "asymmetry": 0.0, "Vzz_axis": "along c"}, "Zn": {"Vzz_1e21_V_per_m2": -1.85, "asymmetry": 0.0, "isotope": "67Zn", "quadrupole_coupling_size_MHz": 5.44, "highest_NQR_line_MHz": 1.63}}}, "ground_state": {"method": "r²SCAN", "program": "our DFT code", "energy_above_hull_meV_per_atom": 19, "magnetic_order": "none"}, "notes_on_the_results": {"notes": ["By Löwdin's projections in our DFT code, Pt's d orbitals hold 9.41 electrons, and dxy + dx²−y² − (dxz + dyz)/2 − dz² is −0.02, with z along the axis of Vzz. These counts move charge from anions to cations, so they compare only between sites with like neighbours, and to about 0.03 electron. A positive imbalance makes Vzz more positive, but uneven p orbitals, which aren't counted, often outweigh it.", "The gradient at Pd and Pt is what is left of large parts that cancel. In our repeats of gradients over 0.3 × 10²¹ V/m² that passed our other checks, our DFT code's and VASP's sizes differed by over a quarter at 3 of 36 sites of Pd.", "At Mg, Pd and Zn, a coarser mesh of k-points may change the gradient by up to a quarter, or by 0.04 × 10²¹ V/m² where it is small."]}, "run_times": {"this_property": ["Our DFT code, r²SCAN single point with electric field gradients (4 atoms, 18,000 k-points): 4.2 min on 4 vCPUs (Intel Xeon).", "Our DFT code, r²SCAN single point with electric field gradients on a coarser k-mesh as a check (4 atoms, 6,400 k-points): 32 s on 4 vCPUs (Intel Xeon).", "Our DFT code, r²SCAN single point (4 atoms, 3,888 k-points): 29 s on 4 vCPUs (AMD EPYC).", "Together these used 21 vCPU-minutes."]}}